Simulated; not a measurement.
{"formula": "Ba6Al4(B6O13)(B6O14)(BO3)2", "space_group": "P-1", "property": "the gap in a hybrid whose exact exchange follows the crystal's screening at every distance", "method": {"name": "a range-separated dielectric-dependent hybrid, starting from the crystal as relaxed in r²SCAN", "program": "dft", "run_in": "DD-RSH-CAM with spin–orbit coupling", "in_general": "DD-RSH-CAM (Chen et al., 2018, Phys. Rev. Materials 2, 073803) has full exact exchange at short range, and at long range a share 1/ε∞, by r²SCAN. Elements beyond Ni bring spin–orbit coupling, except beside some lanthanides. Zero-point motion is omitted. On 37 semiconductors without O or Cu, at measured cells, its mean error was 0.16 eV, and plain HSE06's 0.22. Many oxides' gaps are 0.5 to 1 eV too wide. The DFT code gives the permittivity, the screening and the levels. Our own scripts fit the range, and find the band edges, taking levels between the k-mesh's points from a like hybrid of shorter range."}, "notes": ["The DFT code calculated the crystal as relaxed in r²SCAN, with no atom moved, and made its orbitals self-consistent in the dielectric-dependent hybrid DD-RSH-CAM. Here its share of exact exchange falls from 100% at short range to 37.0% at long range, and the rest is PBE's. The share is half way down when two electrons are 0.35 Å apart."], "structure": {"cell": {"a": 7.025, "b": 13.926, "c": 14.756, "alpha": 86.63, "beta": 89.01, "gamma": 83.52}, "sites": [["Ba", "2i", 0.0434, 0.1458, 0.243], ["Ba", "2i", 0.0521, 0.6397, 0.242], ["Ba", "2i", 0.2097, 0.9046, 0.4536], ["Ba", "2i", 0.2162, 0.4083, 0.4529], ["Ba", "2i", 0.4271, 0.8863, 0.1751], ["Ba", "2i", 0.438, 0.3908, 0.1716], ["Al", "2i", 0.0503, 0.5923, 0.9662], ["Al", "2i", 0.0616, 0.1788, 0.9576], ["Al", "2i", 0.281, 0.6422, 0.627], ["Al", "2i", 0.288, 0.1408, 0.6279], ["B", "2i", -0.0019, 0.6094, 0.7705], ["B", "2i", 0.0096, 0.1152, 0.7738], ["B", "2i", 0.1562, 0.6714, 0.4452], ["B", "2i", 0.16, 0.1696, 0.447], ["B", "2i", 0.2302, 0.3666, 0.9333], ["B", "2i", 0.2541, 0.862, 0.9246], ["B", "2i", 0.4139, 0.4459, 0.6482], ["B", "2i", 0.4189, 0.1178, 0.0348], ["B", "2i", 0.4252, 0.6256, 0.0351], ["B", "2i", 0.4273, 0.9446, 0.6485], ["B", "2i", 0.4288, 0.7238, 0.3392], ["B", "2i", 0.429, 0.227, 0.339], ["B", "2i", 0.4746, 0.373, 0.8033], ["B", "2i", 0.4972, 0.1267, 0.1995], ["O", "2i", 0.0463, 0.3658, 0.1408], ["O", "2i", 0.0475, 0.8447, 0.143], ["O", "2i", 0.07, 0.8566, 0.947], ["O", "2i", 0.0699, 0.5941, 0.4249], ["O", "2i", 0.0786, 0.0921, 0.4226], ["O", "2i", 0.0797, 0.303, 0.9643], ["O", "2i", 0.0938, 0.9489, 0.2615], ["O", "2i", 0.1087, 0.4495, 0.2709], ["O", "2i", 0.117, 0.4607, 0.9501], ["O", "2i", 0.1441, 0.655, 0.7269], ["O", "2i", 0.1655, 0.1519, 0.7315], ["O", "2i", 0.1634, 0.1963, 0.5356], ["O", "2i", 0.1719, 0.7016, 0.5319], ["O", "2i", 0.227, 0.729, 0.3738], ["O", "2i", 0.2337, 0.2309, 0.3798], ["O", "2i", 0.2873, 0.6253, 0.9725], ["O", "2i", 0.2947, 0.1172, 0.9662], ["O", "2i", 0.2919, 0.3504, 0.8413], ["O", "2i", 0.3101, 0.8588, 0.8356], ["O", "2i", 0.3425, 0.5225, 0.593], ["O", "2i", 0.3514, 0.0209, 0.5947], ["O", "2i", 0.3724, 0.1033, 0.1245], ["O", "2i", 0.3953, 0.5989, 0.1253], ["O", "2i", 0.3912, 0.8717, 0.9898], ["O", "2i", 0.3981, 0.3504, 0.9942], ["O", "2i", 0.4062, 0.2103, 0.2412], ["O", "2i", 0.4203, 0.707, 0.2416], ["O", "2i", 0.4436, 0.8539, 0.6162], ["O", "2i", 0.4511, 0.3569, 0.6123], ["O", "2i", 0.4465, 0.4587, 0.7379], ["O", "2i", 0.4863, 0.9581, 0.7353], ["O", "2i", 0.495, 0.8162, 0.3526], ["O", "2i", 0.4997, 0.6816, 0.6516]], "relaxed_in": "r²SCAN", "starting_structure": "a measured one from the Crystallography Open Database"}, "values": {"band_gap_by_DD-RSH-CAM_in_eV": 8.74, "excess_of_the_least_direct_gap_over_the_band_gap_by_DD-RSH-CAM_in_eV": 0, "electronic_permittivity_by_r²SCAN": 2.7, "inverse_range_of_the_screening_in_Å⁻¹": 1.38}, "notes_on_the_results": {"notes": ["The share at long range is the inverse of the electronic permittivity, which by perturbation theory in r²SCAN is 2.70, the mean of the principal values 2.62, 2.71 and 2.78.", "The inverse range, μ = 1.38 Å⁻¹, is fitted to the screening, as calculated at 3258 wavevectors in the random-phase approximation on r²SCAN's bands.", "Band gap in DD-RSH-CAM, with spin–orbit coupling: 8.74 eV, direct, at Γ. Without the coupling the band gap is 8.75 eV."]}, "run_times": {"this_calculation": ["r²SCAN DFPT permittivity and Born charges with their ground state (114 atoms, 8 k-points, further k-points of its own for the field's response): 2.7 min on 16 vCPUs (AMD EPYC).", "RPA@r²SCAN dielectric matrix at one q-point with its ground state (114 atoms, 2 k-points, 5,973 empty bands, 100 eV screening cutoff): 26 min on 16 vCPUs (AMD EPYC).", "DD-RSH-CAM single point (114 atoms, 3 k-points): 5.2 min on 32 vCPUs (AMD EPYC).", "DD-RSH-CAM's screened stand-in single point with band energies (114 atoms, 3 k-points, bands at 7 k-points): 24 min on 32 vCPUs (AMD EPYC).", "r²SCAN+SOC single point with band energies (114 atoms, 6 k-points, with a search for the band edges over many further k-points): 2.2 min on 16 vCPUs (AMD EPYC).", "DD-RSH-CAM+SOC single point (114 atoms, 3 k-points): 54 min on 32 vCPUs (AMD EPYC).", "Together these used 53 vCPU-hours."]}}